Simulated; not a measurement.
{"formula": "Fe3Ga", "space_group": "P6_3/mmc", "property": "surface energy and work function", "of": {"face": "(1 0 -1 0)", "termination": "FeGa, with 2 Fe at 0.75 Å beneath it as cut"}, "method": {"name": "r²SCAN on a slab", "program": "dft", "known_error": "In our r²SCAN tests on four faces of Fe and Ni, work functions were 0.25 to 1.0 eV too low, and Fe's mean surface energy matched measurement; other magnets' are untested."}, "notes": ["The slab was started in the crystal's magnetic order, and no other was tried at the face.", "The surface stress is rough: in our test on one face of a metal, it went from 0.8 to 1.9 N/m with the mesh and the thickness.", "The moments are sizes, for each element's outermost atoms, however deep those lie. Each is within a sphere whose radius is about 0.4 of its atom's shortest bond, so a change in that bond at the face changes the value by that alone.", "The cut breaks 36.7 Fe–Ga (2.58 to 2.62 Å) and 18.3 Fe–Fe (2.69 Å) bonds per nm², for the two new faces together.", "The slab is bare and stoichiometric. A learned potential (PET-OMat) chose its cut and starting positions, from which r²SCAN relaxed it. A reconstruction may have been missed, and no other thickness was tried.", "The remaining notes are on the crystal's structure and ground state.", "A real form can lie above another if it is made at high pressure or temperature. DFT can also misrank two forms, as r²SCAN puts rutile above anatase, and hcp Co above bcc.", "r²SCAN puts the magnetic metals Cr, Fe and Co too low in energy beside many of their compounds, so one that has been made can seem unstable, most of all where that element is among its competing phases.", "r²SCAN can give a metal moments that are too large, or that the real one lacks, and can choose the wrong order."], "values": {"surface_energy_J_per_m2": 1.75, "work_function_eV": 4.62, "tensile_surface_stress_averaged_over_directions_N_per_m": 1.4, "outer_atoms_move_out_from_slab_middle_A": {"Fe": -0.11, "Ga": 0.07}, "moment_within_spheres_of_topmost_atoms_μB": {"Fe": 2.88}, "their_moment_within_spheres_in_the_crystal_μB": {"Fe": 2.61}}, "structure": {"cell": {"a": 5.163, "c": 4.228}, "sites": [["Fe", "6h", 0.8405, 0.681, 0.25], ["Ga", "2c", "1/3", "2/3", 0.25]], "relaxed_in": "r²SCAN", "starting_structure": "a calculated one from the Materials Project", "slab": {"atoms": 24, "thickness_A": 13.4, "surface_cell": {"a": 4.23, "b": 5.16, "gamma": 90.0}}}, "ground_state": {"method": "r²SCAN", "program": "dft", "energy_above_hull_meV_per_atom": 38, "magnetic_order": "ferromagnetic"}, "notes_on_the_results": {"notes": ["The remaining notes are on the crystal's structure and ground state.", "The crystal lies 38 meV per atom above another structure of this formula, a measured one (COD 1525358) in space group Pm-3m."]}, "run_times": {"this_property": ["The learned potential PET-OMat, first guess at the structure, which DFT may not use (8 atoms): 9 s on 4 vCPUs (AMD EPYC).", "The learned potential PET-OMat, screening and relaxations of candidate slabs, 3 runs (at most 96 atoms): from 21 s (1 face) to 76 s (12 faces) on 16 vCPUs (AMD EPYC), summing to 2.3 min.", "r²SCAN relaxation in a fixed cell, 3 runs (spin-polarised, cell with vacuum): from 26 s (24 atoms, 49 k-points, 5 steps) to 2.0 min (32 atoms, 49 k-points, 6 steps) on 16 vCPUs, summing to 3.3 min.", "r²SCAN single point, 6 runs (spin-polarised): from 16 s (8 atoms, 1,936 k-points) to 1.7 min (32 atoms, 121 k-points, cell with vacuum) on 16 vCPUs (AMD EPYC), summing to 4.4 min.", "Together these used 2.7 vCPU-hours.", "These runs were for 3 cuts of its faces together."]}}